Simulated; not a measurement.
{"formula": "C17H9ClN2O2", "space_group": "P-1", "property": "orbital make-up of the electronic states", "method": {"name": "r²SCAN+rVV10, with Löwdin's projections of the states", "program": "our DFT code", "known_error": "In our tests on 61 crystals, our DFT code and VASP agreed within 0.05 eV on a centre and 1 point on a share nine times in ten, but another choice of orbitals often changes a share by 10 to 60% of itself, and typically moves a centre by 0.1 eV, or by 0.3 for an early metal's d and 0.7 for a metal's p."}, "notes": ["Our DFT code projects the states on free atoms' orbitals, made orthogonal by Löwdin's method, and our own script averages over energy, so counts and shares are approximate.", "A shell's centre is the mean energy of the middle 80% of its filled states, over all its element's atoms, and its marks are the means around their 10% and 90% points. Its count includes its share of the bonds, so a formally empty shell has one too.", "Energies are from the valence-band top, and states are counted down to −12 eV. A shell may have gaps between its marks, so its centre is a mean and needn't be a level. Weight in a distant band can pull a mark far out, and the centre too.", "The shares of the highest filled and the lowest empty state are means over any states that are degenerate with them. Those within 0.3 eV can differ, since a flatter band nearby can outweigh that state.", "The rest of the states lies in shells that aren't named, such as most elements' outer s, or in no orbital, as between the atoms.", "The remaining notes are on the crystal's structure and ground state.", "In a crystal of molecules, the gap in r²SCAN+rVV10 was typically 35 to 45% narrower than by G₀W₀ in our tests."], "caution": "Some of these results are doubtful; see the notes after them.", "values": {"filled_shells": {"C 2p": {"electrons_per_atom": 2.7, "centre_eV": -4.92, "lower_mark_eV": -9.7, "upper_mark_eV": -0.9}, "H 1s": {"electrons_per_atom": 0.7, "centre_eV": -5.73, "lower_mark_eV": -9.9, "upper_mark_eV": -3.2}, "O 2p": {"electrons_per_atom": 4.6, "centre_eV": -3.44, "lower_mark_eV": -6.7, "upper_mark_eV": -0.9}, "N 2p": {"electrons_per_atom": 3.6, "centre_eV": -4.51, "lower_mark_eV": -10.7, "upper_mark_eV": -0.5}, "Cl 3p": {"electrons_per_atom": 5.1, "centre_eV": -3.11, "lower_mark_eV": -6.5, "upper_mark_eV": -1.3}}, "shares_within_0.3_eV_of_the_valence_band_top_percent": {"C 2p": 78, "N 2p": 15, "O 2p": 4, "Cl 3p": 2, "the rest": 1}, "shares_within_0.3_eV_of_the_conduction_band_bottom_percent": {"C 2p": 70, "O 2p": 26, "Cl 3p": 1, "the rest": 3}, "shares_of_the_highest_filled_state_percent": {"C 2p": 77, "N 2p": 17, "O 2p": 3, "Cl 3p": 2, "the rest": 1}, "shares_of_the_lowest_empty_state_percent": {"C 2p": 70, "O 2p": 25, "Cl 3p": 2, "the rest": 3}}, "structure": {"cell": {"a": 7.807, "b": 8.083, "c": 12.512, "alpha": 71.87, "beta": 77.69, "gamma": 59.72}, "sites": [["C", "2i", 0.009, 0.3896, 0.3025], ["C", "2i", 0.0434, 0.7506, 0.6303], ["C", "2i", 0.0742, 0.4228, 0.6736], ["C", "2i", 0.1173, 0.1076, 0.7236], ["C", "2i", 0.119, 0.3047, 0.1155], ["C", "2i", 0.1739, 0.714, 0.5337], ["C", "2i", 0.2024, 0.3899, 0.5739], ["C", "2i", 0.2434, 0.0608, 0.6266], ["C", "2i", 0.2488, 0.5389, 0.5041], ["C", "2i", 0.2843, 0.2029, 0.5513], ["C", "2i", 0.2999, 0.2734, 0.0388], ["C", "2i", 0.3359, 0.3367, 0.1995], ["C", "2i", 0.3383, 0.7706, 0.0692], ["C", "2i", 0.3428, 0.2376, 0.933], ["C", "2i", 0.3862, 0.7343, 0.962], ["C", "2i", 0.4309, 0.2886, 0.0902], ["C", "2i", 0.4735, 0.7828, 0.1194], ["H", "2i", 0.019, 0.1093, 0.3479], ["H", "2i", 0.0845, -0.0045, 0.7842], ["H", "2i", 0.2121, 0.8274, 0.4817], ["H", "2i", 0.1999, 0.7821, 0.1153], ["H", "2i", 0.2397, 0.2273, 0.8927], ["H", "2i", 0.307, 0.9133, 0.615], ["H", "2i", 0.2853, 0.7187, 0.9234], ["H", "2i", 0.3442, 0.5116, 0.4279], ["H", "2i", 0.3777, 0.1765, 0.4743], ["O", "2i", 0.0253, 0.7053, 0.8963], ["O", "2i", 0.4004, 0.3592, 0.2706], ["N", "2i", 0.0335, 0.2814, 0.7469], ["N", "2i", 0.1467, 0.3487, 0.2083], ["Cl", "2i", 0.4106, 0.8259, 0.2533]], "relaxed_in": "r²SCAN+rVV10", "starting_structure": "a measured one from the Crystallography Open Database"}, "ground_state": {"method": "r²SCAN+rVV10", "program": "our DFT code", "energy_above_hull_meV_per_atom": 276, "magnetic_order": "none"}, "notes_on_the_results": {"notes": ["What a shell has below the lowest energy that is counted, as in the 2s bands of N, O and F, is left out, so its count can be short. That limit may run through a band here, so the marks and centres of N 2p may depend on it.", "The remaining notes are on the crystal's structure and ground state.", "Its volume ends 7% smaller than in the measured structure from which it began. The calculation leaves out thermal and zero-point expansion."]}, "run_times": {"this_property": ["Our DFT code, r²SCAN+rVV10 single point with density of states (62 atoms, 48 k-points, 360-point k-mesh for the density of states): 2.6 min on 16 vCPUs (AMD EPYC)."]}}